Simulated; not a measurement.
{"material": "Tl(0001) on KBr(110) (rock salt structure)", "family": "metal films on oxides and halides", "design": {"metal": "Tl(0001)", "substrate": "KBr(110)"}, "interface": "Tl(0001) on KBr(110) (rock salt structure)", "metal_structure": "hcp", "model": "A clean film on a clean face, at 0 K. It is strained to a common cell with at least six of its atoms to a layer, and never to a smaller one or a multiple of that, even where the two lattices match, so it usually meets the face at many different sites. The work of adhesion is the work to part them, or twice the metal's surface energy if that is less. The contact angle follows from it by the Young–Dupré equation.", "method": "r²SCAN+rVV10 with PAW, in the DFT code. The learned potential PET-MAD searched for the face's reconstruction and the film's placing, and DFT relaxed the lowest that it found, with the ceramic's lower half held and the film's outer layers rigid. There is no dipole correction. Each material's crystal, the ceramic's surface energy and the metal's were calculated once beforehand, and aren't among this design's timed runs. The crystals are from the DFT code, and a surface energy whose method isn't given above is from the DFT code.", "check_against_measurements": {"summary": "The work of adhesion was compared with published wetting, mostly read at second hand (Harding 1970, Ogino 1973, Li 1992, Gladkikh 2015, and others). Nearly all is of liquid drops, whose works were divided by 0.78, the median ratio of the liquids' measured tensions to the calculated surface energies. On 46 pairs, changes were 0.73 J/m² off, against 0.84 for predicting none, but changes of substrate alone were no better than predicting none, and Fe, Co and Ni on silica came out about 1 J/m² too low. So the least change is supported only for a change of metal. A single contact angle, fitted to all pairs, does better, at 0.60. Pairs that reacted in the laboratory were left out, though some are allowed here, such as Ti on MgO. The angle was not scored, and the height and the barrier are unchecked. Three pairs that were found later, on Y₂O₃ and BaTiO₃, were missed by 0.4 to 0.6 J/m², and leave those figures nearly as they are. Only 16 of the listed crystals were compared, so the rest are unchecked, as are films of Sb, Bi and compounds.", "properties": {"work of adhesion": {"bar": "missed, with an error in a change of 0.73 J/m² where at most 0.45 was allowed, and 73% of signs right where 80% were needed", "least_change_taken_as_resolved": "0.8 J/m²"}}, "failed": {"a work of adhesion's change between two substrates": "an error in a change of 0.68 J/m², against a bar of 0.45 and 0.60 for predicting no change"}}, "work_of_adhesion_J_per_m2": 0.28, "work_to_part_J_per_m2": 0.28, "work_to_part_before_sides_relax_J_per_m2": 0.29, "work_to_part_by_PET_MAD_J_per_m2": 0.18, "given_back_as_sides_relax_J_per_m2": {"film": 0.01, "ceramic": 0.0}, "contact_angle_degrees": 114, "metal_surface_energy_J_per_m2": 0.47, "ceramic_surface_energy_mean_of_both_faces_J_per_m2": 0.32, "first_layer_above_highest_ceramic_atom_angstrom": 3.2, "first_layer_to_nearest_ceramic_atom": {"Tl–Br": {"least_angstrom": 3.3, "mean_angstrom": 3.94, "film_atoms": 11, "film_atoms_near_the_least": 4, "near_means_within_angstrom": 0.35}, "Tl–K": {"least_angstrom": 3.55, "mean_angstrom": 3.99, "film_atoms": 11, "film_atoms_near_the_least": 5, "near_means_within_angstrom": 0.35}}, "in_the_top_angstrom_of_a_cell_of_the_bare_face": "1 Br and 1 K", "area_angstrom2": 120.9, "film_principal_strains": [0.0542, -0.0114], "angle_as_laid_between_film_shortest_in_plane_bond_and_face_shortest_repeat_degrees": 19.5, "k_mesh": [3, 2, 1], "electron_barrier_with_HSE06_edges_eV": 2.15, "ceramic_HSE06_gap_on_its_mesh_eV": 5.69, "barrier_range_over_the_middle_atoms_eV": 0.29, "barrier_definition": "The bulk's HSE06 conduction edge, lined up on the electrostatic potential at the slab's middle atoms, less the slab's r²SCAN+rVV10 Fermi level. The range is the span of those atoms' line-ups. That span is between single sites of a thin, relaxed slab, and isn't the mean's error. In 173 test designs the innermost atoms alone moved the mean by at most about 0.25 eV.", "crystals": ["KBr is indexed in Fm-3m, with a = 6.537 Å, as DFT relaxed it. It started from the Crystallography Open Database's entry 9008650, which PET-MAD relaxed first."], "structure_relaxed_by_PET_MAD": {"cell_angstrom": [[9.244, 0.0, 0.0], [0.0, 13.073, 0.0], [0.0, 0.0, 29.448]], "elements": ["Br", "Br", "Br", "Br", "K", "K", "K", "K", "Br", "Br", "Br", "Br", "K", "K", "K", "K", "Br", "Br", "Br", "Br", "K", "K", "K", "K", "Br", "Br", "Br", "Br", "K", "K", "K", "K", "Tl", "Tl", "Tl", "Tl", "Tl", "Tl", "Tl", "Tl", "Tl", "Tl", "Tl", "Tl", "Tl", "Tl", "Tl", "Tl", "Tl", "Tl", "Tl", "Tl", "Tl", "Tl", "Tl", "Tl", "Tl", "Tl", "Tl", "Tl", "Tl", "Tl", "Tl", "Tl", "Tl", "Tl", "Tl", "Tl", "Tl", "Tl", "Tl", "Tl", "Tl", "Tl", "Tl", "Tl"], "positions_angstrom": [[0.005, 3.266, 5.5], [0.005, 9.803, 5.5], [4.627, 3.266, 5.5], [4.627, 9.803, 5.5], [9.241, 13.068, 5.529], [9.241, 6.532, 5.529], [4.619, 13.068, 5.529], [4.619, 6.532, 5.529], [2.311, 0.0, 7.754], [2.311, 6.537, 7.754], [6.933, 0.0, 7.754], [6.933, 6.537, 7.754], [2.311, 3.268, 7.754], [2.311, 9.805, 7.754], [6.933, 3.268, 7.754], [6.933, 9.805, 7.754], [-0.001, 3.285, 10.144], [0.001, 9.827, 10.175], [4.627, 3.284, 10.15], [4.626, 9.819, 10.159], [0.003, 0.015, 10.138], [-0.015, 6.556, 10.13], [4.646, 0.012, 10.123], [4.619, 6.551, 10.144], [2.353, 13.154, 12.426], [2.274, 6.604, 12.454], [6.941, 13.07, 12.479], [6.935, 6.509, 12.474], [2.31, 3.34, 12.362], [2.329, 9.881, 12.401], [6.943, 3.255, 12.372], [6.924, 9.786, 12.403], [9.478, 5.44, 15.582], [15.322, 4.206, 15.863], [12.009, 3.032, 15.93], [10.287, 8.929, 15.828], [6.949, 7.742, 15.704], [12.862, 6.647, 15.587], [11.171, 12.525, 15.626], [7.864, 11.456, 15.727], [13.763, 10.216, 15.771], [8.687, 14.933, 15.651], [14.502, 13.736, 15.565], [11.695, 5.13, 18.473], [8.359, 3.882, 18.47], [14.183, 2.665, 18.555], [12.55, 8.656, 18.476], [9.152, 7.406, 18.511], [15.053, 6.259, 18.517], [13.378, 12.215, 18.477], [10.0, 10.989, 18.523], [15.912, 9.84, 18.498], [10.809, 14.516, 18.513], [7.47, 13.434, 18.445], [9.521, 5.411, 21.19], [15.404, 4.222, 21.19], [12.042, 3.034, 21.19], [10.362, 8.976, 21.19], [7.0, 7.788, 21.19], [12.883, 6.599, 21.19], [11.202, 12.542, 21.19], [7.84, 11.353, 21.19], [13.723, 10.165, 21.19], [8.681, 14.919, 21.19], [14.563, 13.73, 21.19], [11.482, 5.015, 23.948], [8.12, 3.826, 23.948], [14.003, 2.638, 23.948], [12.322, 8.58, 23.948], [8.961, 7.392, 23.948], [14.844, 6.203, 23.948], [13.163, 12.146, 23.948], [9.801, 10.957, 23.948], [15.684, 9.769, 23.948], [10.642, 14.522, 23.948], [7.28, 13.334, 23.948]]}, "structure_relaxed_by_DFT": {"cell_angstrom": [[9.244, 0.0, 0.0], [0.0, 13.073, 0.0], [0.0, 0.0, 29.448]], "elements": ["Br", "Br", "Br", "Br", "K", "K", "K", "K", "Br", "Br", "Br", "Br", "K", "K", "K", "K", "Br", "Br", "Br", "Br", "K", "K", "K", "K", "Br", "Br", "Br", "Br", "K", "K", "K", "K", "Tl", "Tl", "Tl", "Tl", "Tl", "Tl", "Tl", "Tl", "Tl", "Tl", "Tl", "Tl", "Tl", "Tl", "Tl", "Tl", "Tl", "Tl", "Tl", "Tl", "Tl", "Tl", "Tl", "Tl", "Tl", "Tl", "Tl", "Tl", "Tl", "Tl", "Tl", "Tl", "Tl", "Tl", "Tl", "Tl", "Tl", "Tl", "Tl", "Tl", "Tl", "Tl", "Tl", "Tl"], "positions_angstrom": [[0.005, 3.266, 5.5], [0.005, 9.803, 5.5], [4.627, 3.266, 5.5], [4.627, 9.803, 5.5], [9.241, 13.068, 5.529], [9.241, 6.532, 5.529], [4.619, 13.068, 5.529], [4.619, 6.532, 5.529], [2.311, 0.0, 7.754], [2.311, 6.537, 7.754], [6.933, 0.0, 7.754], [6.933, 6.537, 7.754], [2.311, 3.268, 7.754], [2.311, 9.805, 7.754], [6.933, 3.268, 7.754], [6.933, 9.805, 7.754], [-0.011, 3.27, 10.11], [0.0, 9.807, 10.142], [4.624, 3.267, 10.122], [4.631, 9.801, 10.131], [-0.005, -0.003, 10.122], [-0.018, 6.543, 10.123], [4.643, -0.003, 10.114], [4.624, 6.535, 10.132], [2.332, 13.107, 12.336], [2.288, 6.553, 12.369], [6.939, 13.056, 12.394], [6.929, 6.502, 12.4], [2.29, 3.287, 12.318], [2.331, 9.838, 12.364], [6.938, 3.241, 12.343], [6.93, 9.779, 12.377], [9.533, 5.459, 15.454], [15.382, 4.278, 15.741], [12.098, 3.086, 15.814], [10.306, 8.972, 15.712], [6.988, 7.764, 15.629], [12.899, 6.675, 15.456], [11.206, 12.571, 15.57], [7.894, 11.474, 15.626], [13.773, 10.23, 15.616], [8.754, 14.972, 15.562], [14.572, 13.748, 15.46], [11.588, 5.121, 18.242], [8.286, 3.865, 18.238], [14.141, 2.639, 18.306], [12.472, 8.64, 18.232], [9.064, 7.397, 18.269], [14.93, 6.24, 18.288], [13.287, 12.188, 18.24], [9.906, 10.972, 18.292], [15.813, 9.818, 18.252], [10.742, 14.537, 18.28], [7.394, 13.414, 18.224], [9.54, 5.396, 20.791], [15.422, 4.208, 20.791], [12.061, 3.02, 20.791], [10.38, 8.962, 20.791], [7.018, 7.773, 20.791], [12.901, 6.585, 20.791], [11.22, 12.527, 20.791], [7.859, 11.339, 20.791], [13.741, 10.15, 20.791], [8.699, 14.904, 20.791], [14.582, 13.716, 20.791], [11.5, 5.0, 23.549], [8.139, 3.812, 23.549], [14.022, 2.623, 23.549], [12.341, 8.566, 23.549], [8.979, 7.377, 23.549], [14.862, 6.189, 23.549], [13.181, 12.131, 23.549], [9.82, 10.943, 23.549], [15.702, 9.754, 23.549], [10.66, 14.508, 23.549], [7.298, 13.32, 23.549]]}, "run_times": ["search of a film's placings with PET-MAD (76 atoms): 36 s on 16 vCPUs (AMD EPYC).", "r²SCAN+rVV10 relaxation of a slab, 5 runs (32 to 76 atoms): 19 to 359 s each on 16 vCPUs (AMD EPYC, Intel Xeon).", "r²SCAN+rVV10 relaxation of a joined cell (76 atoms): 173 s on 16 vCPUs (AMD EPYC).", "r²SCAN+rVV10 relaxation of a bare slab, 2 runs (32 atoms): 28 to 39 s each on 16 vCPUs (AMD EPYC, Intel Xeon).", "r²SCAN+rVV10 relaxation of a bare film in the DFT code, 2 runs (44 atoms): 30 to 40 s each on 16 vCPUs (AMD EPYC).", "r²SCAN+rVV10 single point of a crystal (2 atoms): 4 s on 16 vCPUs (AMD EPYC).", "HSE06 single point of a crystal (2 atoms): 8 s on 16 vCPUs (AMD EPYC).", "r²SCAN+rVV10 single point of a joined cell (76 atoms): 17 s on 16 vCPUs (AMD EPYC)."]}